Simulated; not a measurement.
{"material": "amorphous Ga₁₃Se₅₅Te₃₂", "nominal_atomic_percent": {"Ga": 13.0, "Se": 55.0, "Te": 32.0}, "how_its_cells_were_made": "A learned potential (a NEP) cooled 6 melts of about 100 atoms (starting temperature 1200 K) at 0.7 K/ps, under 0.3 GPa, and another, PET-MAD, annealed them. VASP, in r²SCAN+rVV10 without spin, then relaxed each glass's atoms and volume at 0 K. The melts were cooled under a load, which was chosen to bring six trial glasses near their measured densities. So fast a quench leaves more disorder than a real glass has, and the composition may really crystallise or unmix.", "cell": "Number 2 of 6. One cell's values scatter about the glass's.", "atoms_in_the_cell": {"Ga": 14, "Se": 56, "Te": 32}, "structure": {"method": "A learned potential's quench, last relaxed in r²SCAN+rVV10 by our DFT code.", "cubic_cell_side_angstrom": 14.594, "positions_angstrom": {"Ga": [[3.21, 0.13, 8.53], [4.71, 11.26, 4.24], [2.94, 0.03, 0.32], [1.37, 10.4, 5.71], [13.39, 11.76, 3.13], [11.04, 5.47, 1.77], [0.61, 12.43, 0.13], [4.5, 1.8, 5.54], [2.62, 3.79, 8.74], [9.52, 2.33, 0.84], [3.76, 7.78, 4.12], [2.5, 13.19, 11.78], [1.3, 2.22, 11.18], [1.72, 13.59, 3.85]], "Se": [[0.12, 10.64, 7.77], [7.84, 5.51, 10.65], [3.12, 3.81, 6.32], [5.17, 0.3, 7.2], [3.22, 12.61, 9.62], [4.2, 1.82, 1.35], [1.89, 6.8, 2.92], [0.37, 0.01, 11.74], [12.2, 3.64, 5.09], [7.24, 1.75, 12.79], [6.28, 2.58, 4.13], [13.44, 4.95, 1.77], [0.01, 7.53, 8.94], [6.36, 4.17, 7.53], [10.89, 8.17, 9.76], [12.15, 2.43, 11.48], [9.59, 3.83, 2.68], [2.79, 1.2, 3.86], [1.76, 11.28, 12.98], [11.61, 1.1, 0.47], [0.39, 9.99, 3.58], [11.2, 11.01, 3.92], [4.03, 5.74, 0.5], [11.23, 0.22, 6.45], [1.15, 3.17, 4.88], [10.57, 6.15, 14.07], [1.19, 0.64, 7.32], [1.23, 6.76, 13.88], [2.84, 7.88, 12.44], [0.26, 3.57, 9.42], [0.57, 0.27, 14.28], [2.53, 12.67, 1.73], [10.71, 4.71, 7.89], [12.2, 1.13, 8.48], [13.39, 10.76, 11.5], [12.26, 7.96, 6.46], [5.34, 6.12, 4.82], [5.72, 9.92, 11.33], [6.15, 4.73, 0.19], [14.0, 13.81, 4.18], [10.89, 7.62, 2.91], [8.86, 12.15, 7.85], [5.86, 13.05, 3.08], [4.29, 14.27, 13.0], [13.05, 11.68, 0.77], [2.9, 12.28, 5.55], [7.9, 0.56, 1.3], [3.51, 2.02, 10.17], [4.43, 9.52, 2.69], [8.74, 3.46, 13.42], [3.68, 5.9, 9.06], [6.95, 12.39, 9.2], [2.61, 8.33, 6.24], [1.32, 3.46, 13.19], [7.39, 11.26, 14.5], [6.02, 10.65, 6.22]], "Te": [[13.39, 2.73, 3.04], [14.32, 8.64, 0.06], [9.7, 13.62, 2.15], [4.22, 5.94, 11.53], [4.94, 2.72, 13.6], [8.95, 9.7, 1.3], [8.05, 3.21, 5.84], [8.32, 7.43, 14.36], [2.75, 4.42, 2.36], [8.8, 0.06, 6.95], [8.08, 13.54, 11.16], [10.84, 5.65, 10.14], [9.57, 11.5, 12.21], [8.12, 8.93, 10.46], [1.61, 9.52, 9.54], [8.07, 12.16, 3.85], [7.31, 7.27, 3.79], [14.31, 7.3, 4.68], [7.02, 3.19, 9.78], [14.08, 14.04, 8.81], [13.31, 3.7, 13.31], [8.12, 8.99, 5.85], [10.16, 6.81, 5.23], [12.55, 8.47, 12.45], [5.57, 9.54, 13.8], [11.71, 10.52, 6.32], [11.23, 0.24, 12.74], [14.13, 4.9, 6.24], [11.44, 11.5, 10.04], [14.19, 5.92, 10.84], [4.17, 9.57, 7.89], [7.37, 7.03, 8.57]]}}, "density": {"method": "The volume that VASP's r²SCAN+rVV10 gave after the learned potential's quench.", "known_error": "It was about 4% under the measured density in 32 chalcogenide glasses and films.", "g_per_cm3": 5.07}, "thermal_conductivity": {"method": "Calculated by the harmonic theory of Allen and Feldman, in r²SCAN+rVV10 without spin, by our plane-wave PAW DFT code. That relaxed the cell's atoms again at its volume, to 0.003 eV/Å, and found its force constants by perturbation theory, at 420 eV and Γ. They were interpolated to 4×4×4 wavevectors. The long-ranged forces of the Born charges are left out in this cell, where the filled and empty levels at that k-point, which may be a defect's, lie within 0.5 eV, and the levels there are smeared by 0.05 eV. A mode's diffusivity sums its couplings to the others by the heat flux, and we gave that sum's delta function a Gaussian's standard deviation of 0.33 meV, which is four spacings of the lower half of the modes. The modes have Bose–Einstein statistics, and the structure is frozen at every temperature. Anharmonicity, the long free paths of sound waves, any electrons' heat and a film's interfaces are left out.", "known_error": "It usually reads low, and it failed its check on changes. For about 35 chalcogenide glasses and films at room temperature, it gave a median of about 0.75 of the measured value, and 0.6 to 1.15 for eight in ten. Most bulk selenides read about 0.7, as did Ge₂Sb₂Te₅, the best-measured film, while one laboratory's films and two Te-rich glasses mostly read high. It followed the changes among bulk Ge–Ga–Se glasses, but among like tellurides it did worse than assuming none. Other temperatures are unchecked, and many such glasses soften or crystallise below 600 K.", "at_300_k_w_per_m_k": 0.137, "along_x_y_and_z_at_300_k_w_per_m_k": [0.13, 0.139, 0.142], "by_temperature_w_per_m_k": {"100 K": 0.127, "150 K": 0.133, "200 K": 0.135, "250 K": 0.136, "300 K": 0.137, "400 K": 0.138, "500 K": 0.138, "600 K": 0.138}}, "run_times": ["r²SCAN+rVV10 relaxation, perturbation theory and Allen–Feldman sums in our DFT code (102 atoms): 4,429 s on 16 vCPUs (AMD EPYC)."]}